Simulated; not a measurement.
{"formula": "KAlF4", "space_group": "P4/mbm", "property": "orbital make-up of the electronic states", "method": {"name": "r²SCAN, with Löwdin's projections of the states", "program": "our DFT code", "known_error": "In our tests on 61 crystals, our DFT code and VASP agreed within 0.05 eV on a centre and 1 point on a share nine times in ten, but another choice of orbitals often changes a share by 10 to 60% of itself, and typically moves a centre by 0.1 eV, or by 0.3 for an early metal's d and 0.7 for a metal's p."}, "notes": ["Our DFT code projects the states on free atoms' orbitals, made orthogonal by Löwdin's method, and our own script averages over energy, so counts and shares are approximate.", "A shell's centre is the mean energy of the middle 80% of its filled states, over all its element's atoms, and its marks are the means around their 10% and 90% points. Its count includes its share of the bonds, so a formally empty shell has one too.", "What a shell has below the lowest energy that is counted, as in the 2s bands of N, O and F, is left out, so its count can be short.", "Energies are from the valence-band top, and states are counted down to −12 eV, or −17 for K 3p. A shell may have gaps between its marks, so its centre is a mean and needn't be a level. Weight in a distant band can pull a mark far out, and the centre too.", "The shares of the highest filled and the lowest empty state are means over any states that are degenerate with them. Those within 0.3 eV can differ, since a flatter band nearby can outweigh that state.", "The remaining notes are on the crystal's structure and ground state.", "The gap of a halide in r²SCAN is typically 25 to 35% too narrow, by our tests."], "caution": "Some of these results are doubtful; see the notes after them.", "values": {"filled_shells": {"K 3p": {"electrons_per_atom": 6.0, "centre_eV": -9.52, "lower_mark_eV": -9.7, "upper_mark_eV": -9.3}, "Al 3p": {"electrons_per_atom": 0.5, "centre_eV": -3.42, "lower_mark_eV": -5.0, "upper_mark_eV": -1.3}, "F 2p": {"electrons_per_atom": 5.7, "centre_eV": -1.64, "lower_mark_eV": -4.1, "upper_mark_eV": -0.3}}, "shares_within_0.3_eV_of_the_valence_band_top_percent": {"F 2p": 99, "the rest": 1}, "shares_within_0.3_eV_of_the_conduction_band_bottom_percent": {"F 2p": 1, "Al 3p": 1, "the rest": 98}, "shares_of_the_highest_filled_state_percent": {"F 2p": 99, "the rest": 1}, "shares_of_the_lowest_empty_state_percent": {"the rest": 100}}, "structure": {"cell": {"a": 5.023, "c": 6.17}, "sites": [["K", "2c", 0, 0.5, 0.5], ["Al", "2a", 0, 0, 0], ["F", "4e", 0, 0, 0.2866], ["F", "4g", 0.1942, 0.6942, 0]], "relaxed_in": "r²SCAN", "starting_structure": "a measured one from the Crystallography Open Database"}, "ground_state": {"method": "r²SCAN", "program": "our DFT code", "energy_above_hull_meV_per_atom": 0, "magnetic_order": "none"}, "notes_on_the_results": {"notes": ["The highest energy at which K 3p holds most of the states is −9.28 eV, and the next band begins 3.15 eV above that.", "The rest of the states lies in shells that aren't named, such as most elements' outer s, or in no orbital, as between the atoms. At the conduction-band bottom it is so large that the named shells are a poor description. Most metals' empty p shells aren't projected on, so their neighbours' counts and shares take in part of that weight."]}, "run_times": {"this_property": ["Our DFT code, r²SCAN single point with density of states (12 atoms, 100 k-points, 1,089-point k-mesh for the density of states): 6 s on 16 vCPUs (AMD EPYC)."]}}